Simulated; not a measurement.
{"formula": "Li3Sm2YTe6", "space_group": "C2/m", "property": "refractive index and optical absorption", "method": {"name": "r²SCAN+rVV10 by independent particles, moved to HSE06's gap, without excitons, local fields, phonons or spin–orbit coupling", "program": "our DFT code", "known_error": "We have no test with 4f electrons held in the core, and in our tests on 54 other crystals with direct gaps over 1.2 eV, it missed the refractive index measured below the gap by 3% on average."}, "notes": ["If p, d or f levels of Te form a band edge, spin–orbit coupling mixes them, which can brighten a weak or forbidden transition, though not one that parity forbids. The 4f electrons of Sm are held in the core, so every transition from or to them is missing, and the real crystal can absorb light below these onsets.", "The onsets share the error of HSE06's gap. In our tests on six semiconductors with 4f electrons in the core, HSE06's gap was narrower than the measured one, mostly an edge of absorption, by 0.35 eV on average and by up to 0.6.", "Coordinates of k are in the reciprocal axes of the conventional cell.", "The remaining notes are on the crystal's structure and ground state.", "Sm is calculated as trivalent, with its 4f electrons held in the core, so their moment and levels are left out. Its PAW file is pslibrary's, regenerated with an added f projector that was set by agreement with VASP.", "Sm's empty 4f level may really lie below the conduction band, and narrow the gap.", "Without spin–orbit coupling, a narrow gap in r²SCAN+rVV10 of a compound of Sb, Te, Hg or Tl can be too wide as well as too narrow.", "With spin–orbit coupling a gap in r²SCAN+rVV10 is usually too narrow, so it needn't be nearer the real one than the gap without.", "The ground state's values with spin–orbit coupling are our DFT code's without it, plus the changes that VASP finds in r²SCAN, since our DFT code can't add it with our PAW files that hold 4f electrons in the core."], "caution": "Some of these results are doubtful; see the notes after them.", "structure": {"cell": {"a": 7.564, "b": 13.102, "c": 7.471, "beta": 109.67}, "sites": [["Li", "2a", 0, 0, 0], ["Li", "4g", 0, 0.3331, 0], ["Sm", "4h", 0, 0.1667, 0.5], ["Y", "2d", 0, 0.5, 0.5], ["Te", "4i", 0.2566, 0, 0.7574], ["Te", "8j", 0.2496, 0.1646, 0.2418]], "relaxed_in": "r²SCAN+rVV10", "starting_structure": "a calculated one from the Alexandria database"}, "values": {"refractive_index_at_long_wavelengths": 2.78, "electronic_permittivity": 7.71, "refractive_index_at_589_nm": 3.19, "refractive_index_at_589_nm_by_polarisation": {"perpendicular to the ab plane": 3.03, "along b": 3.27, "along a": 3.27}, "birefringence_at_long_wavelengths": 0.122, "birefringence_at_589_nm": 0.242, "abbe_number": null, "onset_of_direct_absorption_at_1_per_μm_eV": 2.72, "onset_above_band_gap_eV": 1.28, "onset_of_direct_absorption_at_10_per_μm_eV": 2.78, "direct_absorption_at_589_nm_per_μm": 0, "efficiency_of_an_ideal_solar_cell_0.5_μm_thick_by_direct_absorption_percent": 4.5}, "ground_state": {"method": "r²SCAN+rVV10", "program": "our DFT code", "energy_above_hull_meV_per_atom": 1, "magnetic_order_without_4f_moments": "none"}, "notes_on_the_results": {"notes": ["Every transition is moved up by 0.37 eV, which makes the least direct gap 2.15 eV, as in HSE06. The band gap in HSE06 is 1.44 eV, and without phonons nothing is absorbed between the two.", "The transition across r²SCAN+rVV10's least direct gap, at the zone-boundary point k = (0.5, 0.5, −0.5), is forbidden or nearly so: its Kane energy 2|p|²/m is under 0.01 eV. The first transition at that point whose mean Kane energy is 1 eV or more lies 0.65 eV higher.", "Direct absorption that is under 1 per μm, but can still matter in a thick piece, begins at the least direct gap of 2.15 eV.", "Up to 9 eV, the mean ε₂, smoothed by 0.1 eV, has peaks of 17 at 3.0 eV and 12 at 5.6 eV.", "The mean index rises by 0.6059 from 656 to 486 nm, for an Abbe number of 3.6, which doesn't count, since the crystal absorbs at or near those wavelengths.", "Sunlight (AM1.5G) offers 31.4 mA/cm² above the band gap of 1.44 eV, of which a film 500 nm thick on a mirror, with no reflection at its front, absorbs 4.5 by direct transitions. With only the radiative loss of a perfect absorber with that gap, a film's efficiency would be 4.5%. With so indirect a gap a real film also absorbs with a phonon's help, as silicon does, and could be far more efficient.", "Spin–orbit coupling, which is left out, narrows the least direct gap by an estimated 0.10 eV, and may move the onsets by as much. The absorption at 589 nm could then be much stronger.", "The remaining notes are on the crystal's structure and ground state.", "The ground state's band edges weren't searched for again with spin–orbit coupling, so its gap with that may be too wide."]}, "run_times": {"this_property": ["Our DFT code, HSE06 single point with band energies (12 atoms, 40 k-points, bands at 2 k-points): 2.5 min on 16 vCPUs (Intel Xeon).", "Our DFT code, r²SCAN+rVV10 single point with independent-particle optics (12 atoms, 60 k-points, 146 bands, k·p interpolation between the k-points): 72 s on 4 vCPUs (AMD EPYC).", "Our DFT code, r²SCAN+rVV10 single point with independent-particle optics (12 atoms, 60 k-points, 1 k-point for the optics, 38 empty bands): 25 s on 4 vCPUs (AMD EPYC).", "Together these used 47 vCPU-minutes."]}}